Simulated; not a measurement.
{"formula": "Li2CrOsO6", "space_group": "P2_1/c", "property": "band gap", "method": {"name": "HSE06, without phonons or spin–orbit coupling", "program": "dft", "known_error": "In our tests on 44 magnetic insulators of 3d metals, HSE06 missed the measured gap, mostly an edge of absorption, by 0.7 eV on average, and was usually too wide."}, "notes": ["HSE06's band edges were sought on its k-mesh, at points where the ground state's bands lie at or near their edges, and where its own levels pointed to a narrower gap. So a place that symmetry doesn't fix is usually taken from those bands, and is only rough.", "HSE06 with spin–orbit coupling isn't set up here for magnets.", "Spin–orbit coupling, which is left out, may change this gap.", "Coordinates of k are in the reciprocal axes of the conventional cell.", "The remaining notes are on the crystal's structure and ground state.", "Without a U, r²SCAN can turn an insulating oxide or halide with moments into a metal.", "The magnetic orders were compared without spin–orbit coupling, which is strong on Os, and can change which is lowest.", "r²SCAN can give a metal moments that are too large, or that the real one lacks, and can choose the wrong order."], "caution": "Some of these results are doubtful; see the notes after them.", "values": {"band_gap_eV": 0.9, "gap_type": "indirect", "valence_top_at": "near k = (0.08, 0.33, −0.13)", "conduction_bottom_at": "zone-boundary point k = (0.5, 0, 0)", "least_direct_gap_eV": 0.97, "least_direct_gap_at": "near k = (0.41, 0.01, −0.18)", "band_gap_with_spin_orbit_eV": null}, "structure": {"cell": {"a": 4.993, "b": 5.134, "c": 8.794, "beta": 124.42}, "sites": [["Li", "4e", 0.247, 0.0375, 0.7495], ["Cr", "2a", 0, 0, 0], ["Os", "2d", 0.5, 0, 0.5], ["O", "4e", 0.142, 0.0416, 0.2525], ["O", "4e", 0.2385, 0.6795, 0.0572], ["O", "4e", 0.3857, 0.1847, 0.06]], "relaxed_in": "r²SCAN", "starting_structure": "a calculated one from the Alexandria database"}, "ground_state": {"method": "r²SCAN", "program": "dft", "energy_above_hull_meV_per_atom": 66, "band_gap_eV": 0.0, "band_gap_with_spin_orbit_eV": 0.0, "magnetic_order": "antiferromagnetic"}, "notes_on_the_results": {"notes": ["HSE06 can hold up moments and open a false gap in a compound of a 4d or 5d metal that is really a metal, as many ruthenates and molybdates are.", "The structure was relaxed as a metal's, since r²SCAN leaves it no gap.", "The remaining notes are on the crystal's structure and ground state.", "Against the structure on which the magnetic orders were first compared, the lowest one's relaxation shifts atoms by up to 0.05 Å.", "Spin–orbit coupling takes the ground state's density of states at the Fermi level from 0.17 to 0.22 per eV per atom."]}, "run_times": {"this_property": ["HSE06 single point with band energies, 4 runs (20 atoms, 90 k-points, spin-polarised): from 64 s (bands at 13 k-points) to 3.0 min (bands at 12 k-points) on 16 vCPUs, summing to 8.0 min.", "PBEsol+U single point, 8 runs (20 atoms, 18 k-points, spin-polarised): 4 to 7 s each on 4 vCPUs (AMD EPYC), summing to 45 s.", "PBEsol+U search for the lowest filling of the orbitals (20 atoms, 18 k-points, spin-polarised, light settings): 25 s on 4 vCPUs (AMD EPYC).", "Together these used 2.2 vCPU-hours."]}}